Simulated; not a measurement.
{"formula": "SiC", "space_group": "F-43m", "property": "a dopant's or impurity's charge states, levels and formation energy", "of": {"defect": "P on Si's site"}, "series": ["Guests on Si's site in SiC (F-43m)", "P on Si's site in different crystals"], "results": {"r²SCAN": {"method": {"name": "r²SCAN supercell at one k-point, searched from several starting structures in PBEsol, corrected for its size, and set against HSE06's band edges, with the energies of the states that are stable or nearly so from a larger supercell of 144 atoms", "program": "VASP 6.6.1 for the supercells and the alignment of the band edges, and our DFT code for the host's permittivities, gap in HSE06 and competing phases, with our own scripts for the search, the relaxations and the size correction", "known_error": "As it's run here, 16 levels of single donors were 0.12 eV from measured ones on average, or 39% of their mean depth. It gave no value for 4 more, which may be the harder ones. The tests of the method as it's run here weren't blind: the calculation, and our rules for which values count, were refined after results on those cases had been seen, though nothing was fitted to them. With earlier builds and no larger supercell, a blind test missed our pass mark on 20 donors, whose depths were 0.15 eV from measured ones on average (75% of the mean depth). Formation energies were checked only for 8 interstitial 3d metals in Si, and were 0.43 eV (16%) from measured ones on average, and mostly too low.", "formation_energies": "They are VASP's, all raised by 0.03 eV, which is our DFT code's difference from it on single points at a charge of +1, each with its own elements. That is because VASP's PAW files here are lighter."}, "values": {"host_band_gap_in_HSE06_eV": 2.23, "stable_charges": [1, 0], "further_charges_may_be_stable": true, "transition_levels": [{"charges": "+1/0", "rests_on": "a hydrogen-like model with r²SCAN's band mass", "above_valence_band_eV": 2.19, "below_conduction_band_eV": 0.04, "kind": "shallow donor"}], "formation_energy_with_fermi_level_at_valence_band_top_eV": {"+1": -1.39, "0": 0.79}, "formation_energy_with_fermi_level_in_mid_gap_eV": -0.28, "growth_for_these_energies": {"favours_the_defect": "most", "chemical_potentials_from_elements_at_0_K_eV": {"P": 0.0, "Si": -0.59}, "in_equilibrium_with": ["elemental C", "elemental P"]}}, "bader_charges": {"method": "Bader's partition of r²SCAN's density in our DFT code, on VASP's structures and spins, in units of e. They are usually much smaller than formal charges.", "by_the_cell's_charge": {"+1": {"guest": 2.54, "atom_that_it_replaces": 2.89, "nearest_neighbours": [{"element": "C", "count": 4, "mean_charge": -2.63, "in_the_perfect_crystal": -2.89}]}}}, "second_code": {"method": "Our DFT code repeated the stable states in r²SCAN as single points on VASP's structures and spins, with its own PAW files and its own energies of the elements. It then searched each for a lower electronic state, with the spin free and the atoms held. The structures, the band edges, any change in a larger supercell and any hydrogen-like estimate are taken from the first calculation, so those aren't checked.", "formation_energy_from_the_elements_in_mid_gap": {"VASP_eV": 0.28, "dft_eV": 0.31, "difference_as_percent": 10.7}, "search_by_charge": {"+1": "It found no state more than 0.05 eV lower."}}}, "HSE06": {"method": {"name": "HSE06 supercell at one k-point, with the atoms relaxed from where r²SCAN left them after a search in PBEsol, and corrected for its size, with r²SCAN's changes of energy in a larger supercell of 144 atoms", "program": "Our DFT code, after the semilocal runs in VASP 6.6.1, with our own scripts for the search, the relaxations and the size correction", "known_error": "As it's run here, 19 levels of single donors were 0.10 eV from measured ones on average, or 32% of their mean depth. It gave no value for 1 more, which may be the harder ones. The tests of the method as it's run here weren't blind: the calculation, and our rules for which values count, were refined after results on those cases had been seen, though nothing was fitted to them. With an earlier build of VASP, no larger supercell and the atoms held, a blind test missed our pass mark on 20 donors, whose depths were 0.13 eV from measured ones on average (59% of the mean depth)."}, "values": {"host_band_gap_eV": 2.23, "stable_charges": [1, 0], "further_charges_may_be_stable": true, "transition_levels": [{"charges": "+1/0", "rests_on": "a hydrogen-like model with r²SCAN's band mass", "above_valence_band_eV": 2.19, "below_conduction_band_eV": 0.04, "kind": "shallow donor"}]}}, "DD-RSH-CAM": {"method": {"name": "DD-RSH-CAM supercell at one k-point, with the atoms relaxed from where r²SCAN left them after a search in PBEsol, and corrected for its size, with r²SCAN's changes of energy in a larger supercell of 144 atoms", "program": "Our DFT code, after the semilocal runs in VASP 6.6.1, with our own scripts for the search, the relaxations and the size correction", "known_error": "As it's run here, 20 levels of single donors were 0.15 eV from measured ones on average, or 50% of their mean depth, and mostly too deep. The tests of the method as it's run here weren't blind: the calculation, and our rules for which values count, were refined after results on those cases had been seen, though nothing was fitted to them. With an earlier build of VASP, no larger supercell and the atoms held, a blind test missed our pass mark on 17 donors, whose depths were 0.19 eV from measured ones on average (79% of the mean depth)."}, "values": {"host_band_gap_eV": 2.44, "stable_charges": [1, 0], "further_charges_may_be_stable": true, "transition_levels": [{"charges": "+1/0", "rests_on": "a hydrogen-like model with r²SCAN's band mass", "above_valence_band_eV": 2.4, "below_conduction_band_eV": 0.04, "kind": "shallow donor"}]}}}, "agreement": "The functionals r²SCAN, HSE06 and DD-RSH-CAM agree that this defect can turn positive (a donor level), and that it is stable at a charge of +1 and 0. A level counts here however deep it is, and needn't dope the crystal. Further charges may be stable in each. The one level that can be compared is (+1/0): r²SCAN, HSE06 and DD-RSH-CAM make it shallow by the same hydrogen-like model, and differ by under 1% of the gap. These results aren't independent: the hybrids start from r²SCAN's structures and spins, or from each other's, and try no other charge, and r²SCAN takes HSE06's band edges.", "formation_energy_from_the_elements_in_mid_gap": {"about": "The guest comes from its element at 0 K, and any atom that it replaces returns to its own, so no compound limits their chemical potentials. The Fermi level is in the middle of HSE06's gap, and each method has its own lowest charge there. The elements have r²SCAN's structures and magnetic orders in each method, but for weak moments and moves worth under 0.05 eV, and any change that r²SCAN found in a larger supercell is added in each. Unless it's noted otherwise, the r²SCAN and rev-vdW-DF2 values are VASP's, shifted by our DFT code's difference from it on single points in r²SCAN. The HSE06 value comes from the same code and supercells as its levels, with no dispersion forces. The rev-vdW-DF2 value comes from single points in VASP on r²SCAN's structures and spins, at each charge within 0.5 eV of the lowest in r²SCAN. HSE06's and rev-vdW-DF2's formation energies haven't been checked against measurements.", "r²SCAN": {"program": "VASP, shifted towards our DFT code", "charge": 1, "energy_eV": 0.31}, "HSE06": {"program": "our DFT code", "charge": 1, "energy_eV": 0.32, "by_charge_with_fermi_level_at_valence_band_top_eV": {"+1": -0.8}}, "rev-vdW-DF2": {"program": "VASP, shifted towards our DFT code", "charge": 1, "energy_eV": 0.35}, "agreement": {"on_the_sign": "they agree", "spread_eV": 0.04, "spread_as_percent_of_the_mean_size": 12}}, "explaining_quantities": {"about": "These are for the first supercell, and the charges that came out stable, except those whose energy is only an estimate. Each functional relaxes from the last one's structure, and stops once it's predicted to gain under 8 meV more (16 in r²SCAN, after its first step), so distances may be a few hundredths of an Å off its own minimum, or still the last one's. One k-point can split bonds that should be equal, by as much as 6% for a soft centre in a narrow gap, and so a splitting of that size doesn't show a real distortion. A guest's move off its site may be false too. Orbitals are Kohn–Sham ones at the supercell's one k-point, which misses the band edges, and count from that functional's own valence-band top with no correction for the cell's charge, so they aren't transition levels. The nearest atoms needn't all be bonded.", "host_band_edges_on_r²SCAN's_structure_with_the_mean_potentials_aligned": {"r²SCAN": {"valence_band_top_eV": 0.0, "conduction_band_bottom_eV": 1.72}, "HSE06": {"valence_band_top_eV": -0.49, "conduction_band_bottom_eV": 1.74}}, "host_static_permittivity_in_r²SCAN_principal_values": [9.9, 9.9, 9.9], "r²SCAN": {"moments_and_shares": "within VASP's atomic spheres", "nearest_atoms_of_the_replaced_atom_Å": {"C": [1.89, 1.89, 1.89, 1.89]}, "by_charge": {"+1": {"no_atom_moved_in_this_functional": true, "nearest_atoms_Å": {"C": [1.82, 1.82, 1.82, 1.82]}, "guest_off_its_site_Å": 0.0, "largest_move_of_a_host_atom_Å": 0.07, "the_cell's_moment_μB": 0, "highest_filled_orbital": {"eV": -0.2, "percent_on_the_guest": 0}, "lowest_empty_orbital": {"eV": 2.32, "percent_on_the_guest": 3}}}}, "HSE06": {"moments_and_shares": "Hirshfeld's and Voronoi's, in our DFT code", "nearest_atoms_of_the_replaced_atom_Å": {"C": [1.89, 1.89, 1.89, 1.89]}, "by_charge": {"+1": {"no_atom_moved_in_this_functional": true, "nearest_atoms_Å": {"C": [1.82, 1.82, 1.82, 1.82]}, "guest_off_its_site_Å": 0.0, "largest_move_of_a_host_atom_Å": 0.07, "the_cell's_moment_μB": 0, "highest_filled_orbital": {"eV": -0.21, "percent_on_the_guest": 0}, "lowest_empty_orbital": {"eV": 2.86, "percent_on_the_guest": 2}}}}, "DD-RSH-CAM": {"moments_and_shares": "Hirshfeld's and Voronoi's, in our DFT code", "nearest_atoms_of_the_replaced_atom_Å": {"C": [1.89, 1.89, 1.89, 1.89]}, "by_charge": {"+1": {"no_atom_moved_in_this_functional": true, "nearest_atoms_Å": {"C": [1.82, 1.82, 1.82, 1.82]}, "guest_off_its_site_Å": 0.0, "largest_move_of_a_host_atom_Å": 0.07, "the_cell's_moment_μB": 0, "highest_filled_orbital": {"eV": -0.22, "percent_on_the_guest": 0}, "lowest_empty_orbital": {"eV": 3.09, "percent_on_the_guest": 2}}}}}, "structure": {"host": {"relaxed_in": "r²SCAN", "relaxed_by": "our DFT code", "cell": {"a": 4.357}, "sites": [["Si", "4a", 0, 0, 0], ["C", "4c", 0.25, 0.25, 0.25]], "starting_structure": "a measured one from the Crystallography Open Database"}, "defect_in_r²SCAN": {"supercell_vectors_Å": [[0.0, -4.357, 8.713], [8.713, 0.0, 4.357], [-4.357, 8.713, 0.0]], "the_16_nearest_atoms_from_the_guest_by_charge_Å": {"+1": [["C", 1.05, 1.05, 1.05], ["C", -1.05, 1.05, -1.05], ["C", 1.05, -1.05, -1.05], ["C", -1.05, -1.05, 1.05], ["Si", 2.18, -0.02, 2.18], ["Si", 0.01, -2.18, 2.18], ["Si", 2.18, -2.18, 0.02], ["Si", 0.01, 2.18, -2.18], ["Si", -0.02, 2.18, 2.18], ["Si", -2.18, 2.18, 0.02], ["Si", 2.18, 0.02, -2.18], ["Si", -2.18, 0.02, 2.18], ["Si", -2.18, -2.18, -0.02], ["Si", 2.18, 2.18, -0.02], ["Si", -0.02, -2.18, -2.18], ["Si", -2.18, -0.02, -2.18]]}}}, "notes": {"on all the methods": ["Charges from +1 to −1 were calculated, in a supercell of 72 atoms whose images lie 9.7 Å apart. There, at one mean-value k-point, away from Γ, VASP relaxed 13 defect structures with PBEsol, and then, with r²SCAN, the best at each charge that the defect held. A relaxation stops, often at its first step in the second functional, once it is predicted to gain under 4 meV more in the first or 8 meV in the second (16 after its first step), and that gain is counted. One that runs out of steps may have up to 50 meV left. The size correction (after Kumagai and Oba) uses a static permittivity of 9.9. Of the structures in PBEsol, 4 began from random distortions, at a charge of +1. Where PBEsol left other forms near the best there, the lowest few were relaxed in r²SCAN too. That stage found no clearly lower state that is counted.", "At a charge of +1, it has 4 C at 1.82 Å, where Si had 4 C at 1.89 Å.", "At a charge of −1 the extra electrons spread widely from each of the search's usual starting structures that settled in PBEsol, whose conduction band lies too low. So three distorted starting structures were relaxed again at a k-point where that band lies 0.87 eV higher. None gave a settled structure with those electrons localised in the gap. A DX centre isn't ruled out.", "Only the nearest neighbours are listed, so longer bonds may be left out.", "Every value leaves out spin–orbit coupling, which in r²SCAN hardly changes the host's gap.", "The host was relaxed with its symmetry kept. On a coarser k-mesh that both codes took, VASP's gap with the supercell's PAW files differs from our DFT code's in HSE06 by +0.004 eV (+0.2%), and in DD-RSH-CAM by +0.025 eV (+1.0%).", "DD-RSH-CAM's share of exact exchange comes from the electronic permittivity in r²SCAN, and wasn't made self-consistent. Fitted to the screening in the random-phase approximation on r²SCAN's bands, its inverse range is 1.45 Å⁻¹.", "The search can still miss a lower structure. In 91 settled defects of a random sample, twelve further random starting structures at each charge that they held lowered the least energy at some Fermi level by over 0.1 eV in 11, in r²SCAN's first supercell. The median of those falls was 0.4 eV (17% of the gap), and the largest 1.9 eV. Counting unstable charges too, 27 of 424 states fell by over 0.1 eV. This record's values include no such further random structures.", "To scale any error here, 0.1 eV is 4.5% of this crystal's gap in HSE06. The tests and other runs of ours that the methods' notes cite mostly used earlier builds of the programs."], "on r²SCAN": ["Aligned by the mean electrostatic potential, HSE06's valence-band top lies 0.49 eV below r²SCAN's, and its conduction-band bottom 0.01 eV above r²SCAN's, whose gap is 1.72 eV with the supercell's settings. Unless it is said below, a deep level stays put while those edges move, so its depth changes by that edge's shift.", "With r²SCAN, VASP also relaxed the states that are stable or nearly so in a larger supercell, of 144 atoms whose images lie 12.7 Å apart, and corrected them likewise. That changed their energies by −0.01 eV at +1. The results include those changes, while the structures are the first cell's. Any other charge takes the change of the nearest one that was repeated. Counting from the valence-band top, the first cell alone gave (+1/0) shallow, about 0.041 eV from the conduction-band bottom by a hydrogen-like model.", "The level (+1/0) is shallow: no deeper state of its electron was found by a search that began in PBEsol, and a hydrogen-like model with a calculated band mass of 0.29 free-electron masses binds it by roughly 0.041 eV.", "With the Fermi level less than 1.39 eV above the valence-band top its energy is below zero, so it would form until it had pushed the Fermi level back.", "The chemical potentials rest on energies at 0 K in r²SCAN, by our DFT code, of the elements, the host and any competing phases, each relaxed within its symmetry and searched for lower magnetic states in small cells. Those phases were picked from lists of known and predicted crystals by earlier calculations and learned potentials' estimates, so one may have been missed. Unmeasured cells that seem to be only the host with a little of the guest weren't counted."], "on HSE06": ["Our DFT code then relaxed the perfect cell and two of the defect's structures in HSE06, on the same lattice. The perfect cell's atoms hardly moved. The valence-band top is the perfect cell's highest level, moved by HSE06's step from its k-point to the true top, and the gap of 2.2 eV is HSE06's by our DFT code.", "At each structure's end our DFT code searched for a lower electronic state, with the net spin free. The atoms were held in that search, so it can miss a state that is lower only once they have moved. For the states that count it found none more than 0.03 eV lower.", "With r²SCAN, VASP also relaxed the states that are stable or nearly so in a larger supercell, of 144 atoms whose images lie 12.7 Å apart, and corrected them likewise. That changed their energies by −0.01 eV at +1. HSE06 wasn't run in that cell, and its energies at those charges are given the same changes. Any other charge takes the change of the nearest one that was repeated.", "As the Fermi level rises through the gap, the defect's charge goes from +1 to 0. (+1/0) is shallow: no deeper state of its electron was found, and a hydrogen-like model with a calculated band mass of 0.29 free-electron masses binds it by roughly 0.041 eV. No negative state was found to be stable in the gap.", "Counting from the valence-band top, the study from r²SCAN's energies, in the same gap, has (+1/0) shallow, about 0.041 eV from the conduction-band bottom by a hydrogen-like model.", "In HSE06 some of the charge is in a band at a charge of 0, so that state is left out.", "The defect's own relaxation in HSE06 gained 0.00 eV at +1.", "These further numbers aren't settled. A state at a charge of 0 isn't counted, since some of the charge is in a band. If it is counted, then by HSE06's own states, at +1 and 0, (+1/0) lies 0.31 eV inside the conduction band. The energy of so spread an electron depends on the cell. At its one k-point, the perfect crystal's lowest empty level lies 0.73 eV above the conduction-band bottom, and the electron gains up to 0.18 eV by exchange with itself.", "A shallow level's depth isn't the hybrid's own, since the model takes the mass and permittivity that the study in r²SCAN used."], "on DD-RSH-CAM": ["Our DFT code then relaxed the perfect cell and two of the defect's structures in DD-RSH-CAM, on the same lattice. The perfect cell's atoms hardly moved. The valence-band top is the perfect cell's highest level, moved by DD-RSH-CAM's step from its k-point to the true top, and the gap of 2.4 eV is DD-RSH-CAM's by our DFT code. DD-RSH-CAM's share of exact exchange falls from 100% at short range to 15% at long range, which is the inverse of the crystal's electronic permittivity, and is half way between at 0.3 Å.", "At each structure's end our DFT code searched for a lower electronic state, with the net spin free. The atoms were held in that search, so it can miss a state that is lower only once they have moved. For the states that count it found none more than 0.03 eV lower.", "With r²SCAN, VASP also relaxed the states that are stable or nearly so in a larger supercell, of 144 atoms whose images lie 12.7 Å apart, and corrected them likewise. That changed their energies by −0.01 eV at +1. DD-RSH-CAM wasn't run in that cell, and its energies at those charges are given the same changes. Any other charge takes the change of the nearest one that was repeated.", "As the Fermi level rises through the gap, the defect's charge goes from +1 to 0. (+1/0) is shallow: no deeper state of its electron was found, and a hydrogen-like model with a calculated band mass of 0.29 free-electron masses binds it by roughly 0.041 eV. No negative state was found to be stable in the gap.", "Counting from the valence-band top, the study from r²SCAN's energies, in HSE06's gap of 2.2 eV, has (+1/0) shallow, about 0.041 eV from the conduction-band bottom by a hydrogen-like model.", "In DD-RSH-CAM some of the charge is in a band at a charge of 0, so that state is left out.", "The defect's own relaxation in DD-RSH-CAM gained 0.00 eV at +1.", "These further numbers aren't settled. A state at a charge of 0 isn't counted, since some of the charge is in a band. If it is counted, then by DD-RSH-CAM's own states, at +1 and 0, (+1/0) lies 0.17 eV inside the conduction band. The energy of so spread an electron depends on the cell. At its one k-point, the perfect crystal's lowest empty level lies 0.74 eV above the conduction-band bottom, and the electron gains up to 0.31 eV by exchange with itself.", "A shallow level's depth isn't the hybrid's own, since the model takes the mass and permittivity that the study in r²SCAN used."]}, "run_times": ["HSE06 single point, with a search for lower states, in our DFT code (72 atoms): 85 s on 8 vCPUs (AMD EPYC).", "HSE06 relaxation, with a search for lower states, in our DFT code (72 atoms): 34 s on 8 vCPUs (AMD EPYC).", "HSE06 band edges of the host in our DFT code (2 atoms): 5 s on 16 vCPUs (AMD EPYC).", "HSE06 relaxation, with a search for lower states, in our DFT code, 2 runs (72 atoms): 10 to 16 s each on one H200.", "DD-RSH-CAM single point, with a search for lower states, in our DFT code (72 atoms): 107 s on 8 vCPUs (AMD EPYC).", "DD-RSH-CAM relaxation, with a search for lower states, in our DFT code (72 atoms): 48 s on 8 vCPUs (AMD EPYC).", "DD-RSH-CAM band edges of the host in our DFT code (2 atoms): 7 s on 16 vCPUs (AMD EPYC).", "DD-RSH-CAM relaxation, with a search for lower states, in our DFT code, 2 runs (72 atoms): 21 to 23 s each on one H200.", "HSE06 single point of a reference in our DFT code, 2 runs (2 to 4 atoms): 7 to 16 s each on 8 vCPUs (AMD EPYC).", "r²SCAN single point, with a search for lower states, in our DFT code, 2 runs (72 atoms): 26 to 36 s each on 8 vCPUs (AMD EPYC).", "r²SCAN single point of a reference in our DFT code, 2 runs (2 to 4 atoms): 2 to 3 s each on 8 vCPUs (AMD EPYC)."]}